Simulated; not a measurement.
{"formula": "CdVO3", "space_group": "Pnma", "property": "a calculation that gave no result", "of": {"calculation": "magnetocrystalline anisotropy", "settings": {"functional": "r2SCAN", "self-consistent": false}}, "method": {"name": "magnetocrystalline anisotropy, for the crystal as relaxed in r²SCAN+U (U = 1 eV on V)", "program": "dft"}, "notes": ["The remaining notes are on the crystal's structure and ground state.", "r²SCAN+U can choose the wrong magnetic order, or give one to a crystal that really has none.", "A U can give moments to a compound with one d electron that really has none, as it does the metal SrVO₃, and VO₂, whose ions really pair."], "caution": "The crystal's structure or ground state is in some doubt; see the notes after the results.", "structure": {"cell": {"a": 5.294, "b": 7.655, "c": 5.264}, "sites": [["Cd", "4c", 0.0368, 0.25, 0.4946], ["V", "4a", 0, 0, 0], ["O", "4c", 0.4694, 0.25, 0.589], ["O", "8d", 0.2151, 0.546, 0.6934]], "relaxed_in": "r²SCAN+U (U = 1 eV on V)", "starting_structure": "a calculated one from the Materials Project"}, "ground_state": {"method": "r²SCAN+U", "program": "dft", "energy_above_hull_meV_per_atom": 45, "magnetic_order": "antiferromagnetic"}, "notes_on_the_results": {"notes": ["The anisotropy is not settled, since the spins' response to spin–orbit coupling could not be solved in second variation. Self-consistent runs, which don't need that response, weren't made.", "The remaining notes are on the crystal's structure and ground state.", "The crystal lies 45 meV per atom above another structure of this formula, a measured one (COD 1521695) in space group Pnma too but with its atoms arranged differently."]}, "run_times": {"this_calculation": ["r²SCAN single point with force-theorem magnetic anisotropy, stopped by an error (20 atoms, 64 k-points, spin-polarised): 44 s on 16 vCPUs (AMD EPYC).", "r²SCAN single point, 2 runs (20 atoms, spin-polarised): 23 s (64 k-points) and 51 s (245 k-points) on 16 vCPUs (AMD EPYC).", "pymatgen, Ewald sums of magnetic dipoles: 1 s on 4 vCPUs (Intel Xeon).", "Together these used 32 vCPU-minutes."]}}